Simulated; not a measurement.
{"formula": "Sc2IrGe", "space_group": "P2_1/m", "property": "optical response and colour of a metal", "method": {"name": "r²SCAN", "program": "dft", "known_error": "In our tests on 21 metals, its reflectance near 633 nm missed the measured one by 4 percentage points in the median, but by 19 to 28 in copper, TiN and AuAl₂, and in an earlier test by 38 in VN."}, "notes": ["The spectrum is that of independent particles, without local fields or spin–orbit coupling. The free electrons' damping isn't calculated, but taken as 0.1 eV. The transitions between bands are smeared by 0.1 eV, and their lifetimes, which would smooth peaks and dips, are left out.", "A reflectance is a flat surface's at normal incidence, and the colour is that of its mirror reflection in daylight. They and ε are means over polarisations. The film is free-standing and has that mean ε, and the sunlight is AM1.5G. The sphere is far smaller than the wavelength, and a value for a range is a mean over photon energy.", "The lowest plasmon is taken as the first energy at which ε₁ rises through zero with an ε₂ under 2, or under 5 if that zero is sharp. The strongest peak of energy loss can lie far higher. Over 8 eV ε₁ often grazes zero, so the plasmon can be many eV wide, and another zero could have counted. Its energy hasn't been tested against measurement."], "values": {"unscreened_plasma_energy_of_free_electrons_eV": 3.72, "least_unscreened_plasma_energy_over_polarisations_eV": 1.91, "polarisation_of_plasmon_and_onset": "in the direction in which the crystal conducts best", "lowest_plasmon_eV": 14.34, "interband_onset_eV": null, "reflectance_percent": {"450 nm": 46, "550 nm": 51, "633 nm": 50, "650 nm": 51}, "permittivity_at_633_nm": {"ε1": 5.1, "ε2": 18}, "interband_ε2": {"0.5 eV": 37, "0.75 eV": 26, "1 eV": 24, "1.25 eV": 20, "1.5 eV": 21, "2 eV": 18, "3 eV": 14, "5 eV": 12}, "colour_CIELAB": {"L*": 76, "a*": -1, "b*": 4, "C*": 4}, "sunlight_absorbed_by_an_opaque_piece_percent": 47, "daylight_through_a_10_nm_film_percent": 25, "width_of_hyperbolic_range_eV": 0.0, "absorption_of_a_small_sphere_in_water_um2_per_um3": {"400 to 700 nm": 14, "700 to 1350 nm": 4.8}, "mean_interband_ε2_from_800_to_2500_nm": 24}, "structure": {"cell": {"a": 5.455, "b": 4.329, "c": 6.671, "beta": 110.73}, "sites": [["Sc", "2e", 0.1848, 0.25, 0.43], ["Sc", "2e", 0.2314, 0.25, 0.9121], ["Ir", "2e", 0.645, 0.25, 0.296], ["Ge", "2e", 0.6733, 0.25, 0.7829]], "relaxed_in": "r²SCAN", "starting_structure": "a calculated one from the Alexandria database"}, "ground_state": {"method": "r²SCAN", "program": "dft", "energy_above_hull_meV_per_atom": 72, "magnetic_order": "none"}, "notes_on_the_results": {"notes": ["The free electrons' plasma energy is 3.72 eV (5.7 along c, 2.3 along b and 1.9 perpendicular to the bc plane). The plasmon is given for light polarised in the direction in which the crystal conducts best. That polarisation's ε₁ first rises through zero at 2.92 eV, but with an ε₂ of 10 that is too damped to count as a plasmon. The lowest zero that is sharp, or has little loss, is the plasmon at 14.34 eV.", "For light polarised in the direction in which the crystal conducts best, the ε₂ of the transitions between bands is already over 1 at 0.3 eV, the lowest energy that is looked at, so no onset is given. A clear window, in which it stays under 1 just above the plasmon, is looked for only where the plasmon lies under 5 eV.", "At 633 nm, by axis, ε is −4.9 + 17i at 7° from c, 7.1 + 15i nearly perpendicular to the bc plane and 13 + 22i along b. Depending on the polarisation, the reflectance runs from 44 to 57%, a contrast of 13 points.", "The absorption of a small sphere of it in water has no strong, clear peak between 0.5 and 5 eV, but rises to 46 μm² per μm³ by 5 eV. The sphere's plasmon needs ε₁ near −3.5 and a small ε₂.", "From 0.3 eV, the lowest energy that is looked at, to 2.98 eV, ε₁ is negative for one polarisation and positive for another, and that is the widest of several such stretches. But to count as hyperbolic it has to be larger in size than ε₂ in both, and no such range is 0.05 eV wide. Within that stretch it comes nearest at 0.88 eV, where ε is −34 + 36i at 8° from c and 18 + 19i nearly perpendicular to the bc plane."]}, "run_times": {"this_property": ["r²SCAN single point with independent-particle optics (8 atoms, 420 k-points, 210-point k-mesh for the optics, 128 bands, k·p interpolation between the k-points): 98 s on 4 vCPUs (AMD EPYC)."]}}